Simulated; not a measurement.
{"subject": "Segregation of N as an interstitial to the metastable form of the coincidence interface of C54 TiSi2(001) with N-terminated wurtzite AlN(000-1)", "series": ["Guests as interstitials at the metastable form of the coincidence interface of C54 TiSi2(001) with N-terminated wurtzite AlN(000-1), in which the guest changes", "N as an interstitial at the interfaces of TiSi2 (C54), in which the other material or the faces that meet changes"], "method": "Plane-wave PAW r²SCAN, at a cutoff of 510 eV, with no spin–orbit coupling, zero-point energy or entropy. The periodic cell has 153 sites and one guest for every 0.79 nm² of the interface, 9.5 Å from its images. Its size is fixed, and its second interface, whose atoms are held, is 14.9 Å away across the TiSi2. The learned potential PET-MAD proposed forms at the interface from 66 starts. r²SCAN relaxed 7 of those forms, mostly the likeliest to be lowest. The perfect crystal, in a cell of 96 sites, was searched likewise. The potential also started the guest on the host's sites, with that atom pushed into a hole or onto the face, and in further holes. Forms that DFT found lower from those are included. Throughout, the perfect crystal included, the guest is an added atom. It may prefer another sort of site, which isn't compared here. A guest beside a vacancy wasn't tried, and a large one may lie lower there. Nor was it tried on the sites of the AlN or inside that, where it may lie lower. Relaxations ran to 0.015 eV/Å, looser than the program's default, on 6 k-points with a Gaussian smearing of 0.25 eV. Each energy is a single point on 31 k-points, at a smearing of 0.15 eV, with a search for lower electronic states, extrapolated to no smearing. In those the program solves a few k-points and interpolates to the rest, which isn't its default, and the search's trials take a coarser mesh. The other cells' meshes are about as dense. The other methods are such single points on r²SCAN's lowest structures, scaled to their own volume of TiSi2: PBEsol (480 eV, lengths × 0.996) and RPBE (480 eV, lengths × 1.0114). Neighbours are an element's atoms up to 1.25 times as far as its nearest. A segregation energy is a form's energy less that of the guest's lowest form in the perfect crystal, so a negative one means that the interface binds it. Whether the guest would dissolve or precipitate isn't tested.", "known_errors": "In our tests on 6 cases at interfaces, twice the area moved the lowest segregation energy by 0.04 eV on average (8% of the mean size, and at most 0.11 eV), and the change in the work of separation by 0.07 eV on average (8% of the mean size, and at most 0.18 eV). Harder searches on other potentials found a form over 0.05 eV lower, in the bulk or at the interface, in none of 20 random cases, and on the faces in 4 of 20. None of those tests had a compound wire or SiO2. An added guest in a conducting compound has many forms. ", "lab_check": "Too few measurements could be compared to pass or fail our segregation energies at interfaces. Against the only one, a loosely measured enthalpy at Al's interface with Al₂O₃, r²SCAN bound the guest too weakly, by 57% of the measured size.", "clean_interface": {"method": "r²SCAN", "surface_cells_of_wire_and_partner": [4, 9], "angle_between_their_shortest_lattice_vectors_deg": 0.1, "wire_strain_percent": 0, "partner_principal_strains_percent": [2.5, 1.9], "wire_thickness_A": 14.9, "partner_thickness_A": 10.2, "wire_atoms_in_a_full_layer": 12, "wire_atoms_added_at_the_interface": -3, "wires_outer_layers": [{"atoms": 9, "spacing_from_the_partners_first_layer_A": 1.87}], "pairs_across_the_interface": {"Si-Al": {"shortest_A": 2.66, "within_2.78_A": {"pairs_per_nm2": 3.8, "mean_A": 2.71}}, "Si-N": {"shortest_A": 1.8, "within_2.18_A": {"pairs_per_nm2": 7.6, "mean_A": 1.87}}, "Ti-Al": {"shortest_A": 2.87, "within_3.37_A": {"pairs_per_nm2": 10.2, "mean_A": 3.08}}, "Ti-N": {"shortest_A": 2.07, "within_2.77_A": {"pairs_per_nm2": 3.8, "mean_A": 2.09}}}, "work_of_separation_J_m2": 3.41, "parted_face": "The faces keep the interface's own arrangement or number of atoms, so they aren't both perfect.", "work_of_adhesion_against_a_perfect_face_J_m2": 3.21, "work_of_parting_one_layer_within_the_wire_J_m2": 2.77, "found_by": "learned potentials' searches over translations and the number of the wire's formula units, with the lowest forms relaxed in r²SCAN. The orientation and termination were chosen, and the interface was kept sharp."}, "doubts": ["Some of these results are doubtful; see the notes after them."], "in_the_perfect_crystal": [{"form": "interstitial", "r²SCAN": {"nearest_site_of_the_clean_cell_A": 1.45, "guest_to_neighbours_A": {"Si": [1.74, 1.74], "Ti": [1.88, 2.3, 2.3]}, "guest_Voronoi_volume_A3": 9.1, "largest_move_of_the_host_A": 0.33, "guest_Bader_charge_e": -2.22}}, {"form": "interstitial", "r²SCAN": {"nearest_site_of_the_clean_cell_A": 1.62, "guest_to_neighbours_A": {"Si": [1.81, 1.84, 1.91], "Ti": [1.89, 2.32]}, "guest_Voronoi_volume_A3": 8.6, "largest_move_of_the_host_A": 0.32, "guest_Bader_charge_e": -2.31, "above_the_lowest_eV": 0.63}}], "at_the_interface": [{"form": "interstitial, 1.3 Å from the plane", "such_places_per_nm2": 1.27, "r²SCAN": {"nearest_site_of_the_clean_cell_A": 1.64, "guest_to_neighbours_A": {"Si": [1.78], "Ti": [2.0, 2.02, 2.05]}, "guest_Voronoi_volume_A3": 11.0, "largest_move_of_the_host_A": 0.37, "guest_Bader_charge_e": -1.85, "segregation_energy_eV": -2.6}}, {"form": "interstitial, 1.2 Å from the plane", "such_places_per_nm2": 1.27, "r²SCAN": {"nearest_site_of_the_clean_cell_A": 1.61, "guest_to_neighbours_A": {"Si": [1.77], "Ti": [2.01, 2.06, 2.07]}, "guest_Voronoi_volume_A3": 11.0, "largest_move_of_the_host_A": 0.25, "guest_Bader_charge_e": -1.92, "segregation_energy_eV": -2.47}}, {"form": "interstitial, 1.4 Å from the plane", "such_places_per_nm2": 1.27, "r²SCAN": {"nearest_site_of_the_clean_cell_A": 1.72, "guest_to_neighbours_A": {"Si": [1.76, 1.96], "Ti": [2.06, 2.07]}, "guest_Voronoi_volume_A3": 10.9, "largest_move_of_the_host_A": 0.25, "guest_Bader_charge_e": -2.08, "segregation_energy_eV": -2.07}}, {"form": "interstitial, 1.1 Å from the plane", "such_places_per_nm2": 1.27, "r²SCAN": {"nearest_site_of_the_clean_cell_A": 1.77, "guest_to_neighbours_A": {"Si": [1.78, 1.82], "Ti": [2.05, 2.08]}, "guest_Voronoi_volume_A3": 11.0, "largest_move_of_the_host_A": 0.37, "guest_Bader_charge_e": -2.13, "segregation_energy_eV": -1.99}}, {"form": "interstitial, 1.5 Å from the plane", "such_places_per_nm2": 1.27, "r²SCAN": {"nearest_site_of_the_clean_cell_A": 1.5, "guest_to_neighbours_A": {"Si": [1.76, 1.8, 1.8]}, "guest_Voronoi_volume_A3": 11.2, "largest_move_of_the_host_A": 0.33, "guest_Bader_charge_e": -2.37, "segregation_energy_eV": -1.52}}, {"form": "interstitial, 1.4 Å from the plane", "such_places_per_nm2": 1.27, "r²SCAN": {"nearest_site_of_the_clean_cell_A": 1.48, "guest_to_neighbours_A": {"Si": [1.79, 1.96, 1.97], "Ti": [2.22, 2.33]}, "guest_Voronoi_volume_A3": 10.4, "largest_move_of_the_host_A": 0.53, "guest_Bader_charge_e": -2.25, "segregation_energy_eV": -1.37}}], "lowest_form": {"segregation_energy_eV": {"r²SCAN": -2.6, "PBEsol": -2.55, "RPBE": -2.42}, "agreement": "The methods agree on the sign. In r²SCAN, PBEsol and RPBE the interface binds the guest. They span 0.18 eV, or 7% of the largest."}, "cohesion": {"method": "The cell is parted between its two materials by 13 Å of vacuum, with a dipole correction, and relaxed. The change in the work of separation is the guest's energy on the faces less that in its lowest form at the interface (Rice and Wang's measure), so a positive one strengthens it and a negative one embrittles it. This is ideal brittle parting, with no plasticity, and it matters only as far as the guest gathers there. r²SCAN relaxed 8 of the potential's forms on the faces. The two materials stay joined at the cell's second interface.", "lab_check": "This sort missed its lab check, of the sign of a guest's effect on adhesion. With the guest in the lowest form that counted on either face, r²SCAN (in some cases r²SCAN+rVV10) had the right sign in 12 of 13 cases where it lowers a measured adhesion, and in 6 of 11 where it raises one (3 of 11 before we found values on oxides' faces unsound, and stopped counting them). With the guest kept on the wire's face those were 9 of 13 and 9 of 11. Most of the measurements are loose, and a bare face can be far more reactive than a real one.", "doubts": ["Some of these results are doubtful; see the notes after them."], "with_the_guest_on_the_face_of_the_wire": {"form": "added, in the outermost plane of the face of TiSi2", "r²SCAN": {"guest_to_neighbours_A": {"Si": [1.74], "Ti": [2.04, 2.05, 2.17]}, "largest_move_of_the_host_A": 0.42, "guest_Bader_charge_e": -1.97, "change_in_work_function_eV": 0.12, "segregation_energy_eV": -2.59}, "change_in_work_of_separation_eV_per_guest": {"r²SCAN": 0.01, "PBEsol": -0.02, "RPBE": -0.12}, "at_this_coverage": {"r²SCAN": {"J_m2": 0.0, "percent_of_the_clean_work": 0.1}}, "agreement": "In RPBE it lowers the work of separation of the interface. In r²SCAN and PBEsol the value is within 0.05 eV of zero. They span 0.13 eV, or 108% of the largest."}, "with_the_guest_on_the_face_of_the_other_material": {"form": "added, 2.4 Å beyond the outermost plane of the face of AlN", "r²SCAN": {"guest_to_neighbours_A": {"N": [1.09]}, "largest_move_of_the_host_A": 1.35, "guest_Bader_charge_e": 0.14, "change_in_work_function_eV": 0.22, "segregation_energy_eV": -0.9}, "change_in_work_of_separation_eV_per_guest": {"r²SCAN": 1.7, "PBEsol": 1.36, "RPBE": 0.7}, "at_this_coverage": {"r²SCAN": {"J_m2": 0.35, "percent_of_the_clean_work": 10.2}}, "agreement": "The methods agree on the sign. In r²SCAN, PBEsol and RPBE it raises the work of this parting, which isn't the easiest. They span 1.00 eV, or 59% of the largest."}, "notes_on_the_results": {"doubts": ["Relaxed again without the guest, the host of the form on the TiSi2 ends in another form, 0.44 eV below the clean parted cell in r²SCAN. The guest's energies there count from that host. If it takes that form only once the guest has gone, they're too high by as much.", "In r²SCAN, PBEsol and RPBE, on the faces, the cell without the guest is magnetic, and the guest can change its moments.", "The clean TiSi2 parts more easily within itself, so this isn't where the joint would break, and its own atoms may also gain by staying on the other face.", "So its faces are metastable, and the value of a guest that disturbs them is unsure by up to about 0.4 eV."]}}, "structure": {"about": "The lowest form at the interface, relaxed in r²SCAN, in Å, from the guest outwards. The interface is normal to z.", "cell": [[9.515, 0.0, 0.0], [4.715, 8.265, 0.0], [0.858, 1.584, 25.104]], "atoms": "N 0.00 0.00 0.00; Si 0.72 1.59 0.36; Ti 1.82 -0.80 0.27; Ti -1.86 -0.76 0.24; Ti -0.18 -0.87 -1.85; Si -0.36 2.12 -1.80; N -1.42 -0.82 2.32; N 0.21 1.94 2.11; Si 2.30 0.56 -1.87; N 1.81 -0.83 2.34; Si -2.50 0.59 -1.84; Al -1.37 1.01 2.75; Al 0.20 -1.71 2.77; Si 0.65 -3.19 0.34; Al 1.83 1.02 2.75; Si 2.07 -2.22 -1.89; Si -3.24 1.61 0.47; Ti 3.37 1.62 0.26; Si -2.62 -2.17 -1.77; Ti 2.03 3.18 -1.68; N 0.27 -3.56 2.14; Ti 0.92 1.21 -3.88; Si -1.46 -0.21 -3.94; N -2.95 1.97 2.27; Si -0.29 -3.87 -1.71; Si -2.49 -3.48 0.31; Si 1.00 -1.55 -3.96; Al -2.96 -1.74 2.83; Ti -2.69 3.31 -1.57; N 3.39 1.99 2.33; Si -4.54 -0.37 0.64; Al 0.20 3.77 2.65; Al 3.37 -1.74 2.82; Si -1.44 2.65 -3.92; N -1.37 1.04 4.65; N 0.21 -1.74 4.67; Ti -1.39 -2.97 -3.86; N -2.91 -3.55 2.12; N 1.78 1.03 4.67; Si 3.36 -0.20 -3.92; N -4.56 -0.81 2.40; Si 4.57 1.83 -1.86; Ti -5.03 -0.94 -1.71; Al -1.37 -0.81 5.19; Al 0.21 1.96 5.20; Al 1.79 -0.81 5.22; Ti -3.77 1.19 -3.95; Si -3.75 -1.54 -3.90; Si 3.34 2.57 -3.91; Al 3.40 3.79 2.75; Al 4.95 1.08 2.85; N -2.97 -1.75 4.71; Si 0.98 -4.34 -3.87; N 0.18 3.79 4.58; N 3.38 -1.75 4.70; Si 0.93 -0.18 -6.04; Al -2.96 1.97 5.21; Ti -1.42 1.19 -6.03; Al 0.24 -3.55 5.25; Si -4.95 -3.65 -1.62; Si -1.37 -1.56 -6.04; Al 3.36 1.97 5.19; Si 0.99 2.60 -6.02; Ti 0.98 -2.94 -6.03; N 3.37 3.82 4.65; N 4.97 1.04 4.73; Si -3.83 -4.33 -3.88; Al -4.56 -0.82 5.23; Al -2.95 -3.58 5.22; Ti 3.35 1.19 -6.05; Si 3.39 -1.56 -6.05; Si -3.81 -0.21 -6.06; Si -6.44 -3.22 0.27; N -1.36 -0.81 7.09; N -6.09 -3.54 2.10; N 0.20 1.97 7.09; N 1.79 -0.82 7.15; Si -1.44 -4.33 -6.03; Ti -3.78 -2.93 -6.04; Al -1.38 1.03 7.61; Ti -6.13 -2.93 -3.89; Al 0.21 -1.72 7.73; Al 1.78 1.04 7.65; N -2.97 1.98 7.10; N 0.24 -3.56 7.16; Al 6.56 3.80 2.74; N 3.35 1.96 7.09; Si -0.18 0.53 -8.16; Al -2.96 -1.74 7.61; Si -0.24 -2.25 -8.16; Ti 2.16 -0.85 -8.15; N -4.57 -0.82 7.11; N -2.96 -3.59 7.11; Al 0.18 3.78 7.71; Al 3.38 -1.73 7.73; Ti -2.58 -0.88 -8.18; Si 2.11 1.89 -8.16; Si 5.74 2.60 -6.03; Si -2.64 1.84 -8.13; Ti -0.24 3.28 -8.16; Al -6.11 -3.57 5.25; N 6.54 3.81 4.64; Al 4.95 1.04 7.59; Si 2.20 -3.58 -8.13; Al 3.35 3.78 7.67; Si -2.53 -3.58 -8.18; Si 4.58 0.50 -8.19; N -1.39 1.02 9.47; Si -6.18 -4.32 -6.03; N 1.78 1.04 9.55; N 0.19 -1.72 9.69; Si -5.00 -2.23 -8.20; Ti 4.53 3.26 -8.14; N -6.12 -3.57 7.16; N -2.97 -1.74 9.48; Al -1.48 -0.77 10.12; Al 0.16 1.91 10.12; N 0.17 3.77 9.61; Ti -0.20 -0.85 -10.31; N 3.38 -1.72 9.68; Al 1.78 -0.76 10.22; Si -0.26 1.88 -10.28; Si 2.22 0.54 -10.30; Si -2.54 0.54 -10.31; Al -2.99 1.83 10.11; N 4.93 1.03 9.46; Si 2.17 -2.25 -10.26; Al 3.38 1.93 10.08; N 3.34 3.77 9.57; Al 6.53 3.78 7.75; Si -0.18 -3.60 -10.26; Si -2.63 -2.25 -10.37; Ti -2.59 3.27 -10.17; Ti 2.15 3.27 -10.32; Al -4.47 -0.75 10.11; Al 1.76 4.72 10.13; Si 4.52 1.88 -10.27; Al -1.40 4.69 10.27; Ti -4.95 -0.86 -10.42; Si -4.88 -3.59 -10.31; Al 4.88 4.68 10.23; N 6.51 3.76 9.70; Ti 0.97 1.25 -12.37; Si 1.01 -1.66 -12.40; Si -1.32 -0.10 -12.51; Si -2.93 0.10 12.31; Si -1.50 2.67 -12.37; Ti -1.32 -2.93 -12.43; Si 3.19 -0.12 -12.50; Ti -3.78 1.28 -12.38; Si 1.07 -4.31 -12.26; Si 3.51 2.69 -12.40; Si -3.81 -4.38 -12.51; Ti -6.16 -2.92 -12.38"}, "notes_on_the_results": {"doubts": ["The clean interface is only metastable. "]}, "run_times": ["relaxations with the learned potential PET-MAD, which propose the guest's sites, 4 runs (96 to 153 atoms): 178 to 385 s each on 16 vCPUs (AMD EPYC).", "r²SCAN relaxation, 21 runs (96 to 154 atoms): 71 to 494 s each on 8 vCPUs (AMD EPYC, Intel Xeon).", "r²SCAN single point, with a search for lower electronic states, in the DFT code, 3 runs (96 to 97 atoms): 318 to 489 s each on 8 vCPUs (AMD EPYC).", "PBEsol stresses of the perfect crystal, for its lattice, in the DFT code (6 atoms): 76 s on 16 vCPUs (AMD EPYC).", "PBEsol single point, with a search for lower electronic states, in the DFT code, 2 runs (96 to 97 atoms): 182 to 287 s each on 8 vCPUs (AMD EPYC).", "RPBE stresses of the perfect crystal, for its lattice, in the DFT code (6 atoms): 59 s on 16 vCPUs (AMD EPYC).", "RPBE single point, with a search for lower electronic states, in the DFT code, 2 runs (96 to 97 atoms): 148 to 249 s each on 8 vCPUs (AMD EPYC).", "r²SCAN single point, with a search for lower electronic states, in the DFT code, 7 runs (153 to 154 atoms): 441 to 1,093 s each on 16 vCPUs (AMD EPYC, Intel Xeon).", "PBEsol single point, with a search for lower electronic states, in the DFT code, 5 runs (153 to 154 atoms): 21 to 70 s each on one H200.", "RPBE single point, with a search for lower electronic states, in the DFT code, 5 runs (153 to 154 atoms): 19 to 60 s each on one H200.", "r²SCAN relaxation, 15 runs (153 to 154 atoms): 26 to 59 s each on one H200.", "r²SCAN single point, with a search for lower electronic states, in the DFT code, 3 runs (153 to 154 atoms): 66 to 115 s each on one H200.", "r²SCAN relaxation, 5 runs (153 to 154 atoms): 33 to 64 s each on one H100.", "r²SCAN single point, with a search for lower electronic states, in the DFT code, 2 runs (153 to 154 atoms): 130 to 138 s each on one H100.", "PBEsol single point, with a search for lower electronic states, in the DFT code, 2 runs (153 to 154 atoms): 82 to 83 s each on one H100.", "RPBE single point, with a search for lower electronic states, in the DFT code, 2 runs (153 to 154 atoms): 55 to 65 s each on one H100."]}